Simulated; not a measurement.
{"formula": "Ag2MoO5", "space_group": "C2/c", "property": "band gap", "method": {"name": "HSE06, without phonons or spin–orbit coupling", "program": "dft", "known_error": "We have no test on such magnets, and in our tests on 44 magnetic insulators of 3d metals HSE06 missed the measured gap by 0.7 eV on average."}, "notes": ["Coordinates of k are in the reciprocal axes of the conventional cell.", "The remaining notes are on the crystal's structure and ground state.", "r²SCAN can choose the wrong magnetic order, or give one to a crystal that really has none."], "caution": "The crystal's structure or ground state is in some doubt; see the notes after the results.", "values": {"band_gap_eV": 0.97, "gap_type": "indirect", "valence_top_at": "zone-boundary point k = (0.5, 0.5, −0.5)", "conduction_bottom_at": "zone-boundary point k = (0, 0, 0.5)", "least_direct_gap_eV": 1.01, "least_direct_gap_at": "zone-boundary point k = (0.5, 0.5, −0.5)", "sizes_of_the_largest_moments_within_atomic_spheres_μB": {"O": 0.43, "Ag": 0.4}}, "structure": {"cell": {"a": 14.33, "b": 7.657, "c": 10.264, "beta": 119.39}, "sites": [["Ag", "8f", 0.0379, 0.2105, 0.4875], ["Ag", "8f", 0.1309, 0.0749, 0.8263], ["Mo", "8f", 0.1708, 0.4498, 0.3023], ["O", "8f", 0.0096, 0.0512, 0.8808], ["O", "8f", 0.0712, 0.5677, 0.1496], ["O", "8f", 0.1141, 0.2723, 0.3498], ["O", "8f", 0.2308, 0.1372, 0.7377], ["O", "8f", 0.236, 0.4135, 0.9595]], "relaxed_in": "r²SCAN", "starting_structure": "a calculated one from the Alexandria database"}, "ground_state": {"method": "r²SCAN", "program": "dft", "energy_above_hull_meV_per_atom": 75, "band_gap_eV": 0.17, "magnetic_order": "antiferromagnetic"}, "notes_on_the_results": {"notes": ["The remaining notes are on the crystal's structure and ground state.", "The crystal's relaxation moved far from the starting structure."]}, "run_times": {"this_property": ["HSE06 single point with band energies, 3 runs (32 atoms, 16 k-points, spin-polarised): from 57 s (bands at 8 k-points) to 1.9 min (bands at 7 k-points) on 32 vCPUs, summing to 4.5 min.", "PBEsol+U single point, 2 runs (32 atoms, 9 k-points, spin-polarised): 19 to 27 s each on 4 vCPUs (Intel Xeon).", "PBEsol+U search for the lowest filling of the orbitals (32 atoms, 9 k-points, spin-polarised, light settings): 4.5 min on 4 vCPUs (Intel Xeon).", "Together these used 2.7 vCPU-hours."]}}